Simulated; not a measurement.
{"formula": "Co3InC", "space_group": "Pm-3m", "property": "magnetocrystalline anisotropy and orbital moments", "method": {"name": "r²SCAN with spin–orbit coupling, by second variation with a local stand-in for r²SCAN's exchange–correlation kernel in the spins' response", "program": "dft", "known_error": "We haven't tested its orbital moments against measurements."}, "notes": ["Orbital moments are means over a site's atoms, within atomic spheres, in second variation, and positive where parallel to the atom's spin.", "The finest k-mesh has 686 points, with 44 empty bands and a smearing of 0.1 eV.", "The remaining notes are on the crystal's structure and ground state.", "r²SCAN puts the magnetic metals Cr, Fe and Co too low in energy beside many of their compounds, so one that has been made can seem unstable, most of all where that element is among its competing phases.", "r²SCAN can give a metal moments that are too large, or that the real one lacks, and can choose the wrong order."], "structure": {"cell": {"a": 3.826}, "sites": [["Co", "3c", 0, 0.5, 0.5], ["In", "1a", 0, 0, 0], ["C", "1b", 0.5, 0.5, 0.5]], "relaxed_in": "r²SCAN", "starting_structure": "a calculated one, made by putting other elements into a structure from the Materials Project or the Crystallography Open Database and relaxing it with the learned potential PET-OMat"}, "values": {"anisotropy_constant_MJ_per_m3": null, "spin_magnetisation_T": 0.62, "orbital_moments_μB": {"spins along a": {"Co": 0.021}}}, "ground_state": {"method": "r²SCAN", "program": "dft", "energy_above_hull_meV_per_atom": 98, "magnetic_order": "ferromagnetic"}, "notes_on_the_results": {"notes": ["Spin–orbit coupling is added to the collinear state by second variation. In r²SCAN the spin moments within atomic spheres are Co 1.03, In −0.04 μB.", "The crystal and its order are cubic, so to second order in the coupling no direction is favoured. The fourth-order constant that is left isn't calculated. In a metal it is usually some hundredths of a MJ/m³, but can be much more where an atom has a large orbital moment."]}, "run_times": {"this_property": ["r²SCAN single point with force-theorem magnetic anisotropy (5 atoms, 686 k-points, spin-polarised): 33 s on 4 vCPUs (Intel Xeon)."]}}